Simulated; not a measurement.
{"formula": "In5Bi2", "space_group": "C2/m", "property": "vacancy", "of": {"defect": "In vacancy", "charge": 0}, "method": {"name": "r²SCAN+rVV10 supercell, relaxed in a fixed cell", "program": "dft", "known_error": "In 25 pure metals the vacancy's energy was 0.3 eV from the measured one on average and up to 1.1 eV off; no alloy or metallic compound was checked, and of magnetic compounds only two oxides, whose O vacancies were 0.3 and 0.9 eV too high."}, "notes": ["An element's sites are numbered in the order in which the structure lists them.", "The values leave out spin–orbit coupling."], "caution": "Some of these results are doubtful; see the notes after them.", "values": {"formation_energy_with_its_atom_put_in_its_element_eV": null, "element_as": null, "change_of_net_moment_muB": null}, "structure": {"cell": {"a": 16.36, "b": 6.802, "c": 7.671, "beta": 112.56}, "sites": [["In", "4g", 0, 0.2568, 0], ["In", "4i", 0.13, 0, 0.8661], ["In", "4i", 0.4364, 0, 0.6101], ["In", "8j", 0.2146, 0.2744, 0.2776], ["Bi", "4i", 0.0874, 0, 0.423], ["Bi", "4i", 0.3379, 0, 0.1626]], "relaxed_in": "r²SCAN+rVV10", "starting_structure": "a calculated one, made by putting other elements into a structure from the Materials Project or the Crystallography Open Database and relaxing it with the learned potential PET-OMat"}, "ground_state": {"method": "r²SCAN+rVV10", "program": "dft", "energy_above_hull_meV_per_atom": 63, "magnetic_order": "none"}, "notes_on_the_results": {"notes": ["Another defect let the crystal relax to a form that is 5 meV per atom lower, so the crystal may be unstable, though in a metal so small a gain may come from the sampling of k-points.", "Its energy isn't settled. Of the 37 atoms over 5.5 Å away, it moves 35 by more than the 0.5 Å that is allowed. The largest such move is In's 1.84 Å, so the supercell may be too small for it, or the crystal unstable. In a supercell of 56 atoms that repeats every 10.3 Å, the calculation gave −0.27 eV for the vacancy on In4, against fcc In (space group Fm-3m). The vacancy is set against the supercell relaxed without it, which lies 0.18 eV under the undistorted crystal. A lone vacancy's energy in this crystal may be very different, so nothing here counts as a value. A learned potential (PET-OMat) gave DFT its first guess.", "The remaining notes are on the crystal's structure and ground state.", "The crystal's relaxation moved far from the starting structure.", "Started from a learned potential's guess instead, DFT relaxes the crystal into another form, with space group C2/m and 28.24 Å³ per atom, which is 24 meV per atom lower, and which the energy above the hull doesn't count."]}, "run_times": {"this_property": ["The learned potential PET-OMat, relaxations of a supercell with a vacancy (55 atoms, 4 defect positions): 2.6 min on 16 vCPUs (AMD EPYC).", "r²SCAN+rVV10 relaxation in a fixed cell, 11 runs (12 k-points): from 70 s (55 atoms, 7 steps) to 8.8 min (56 atoms, 22 steps) on 16 vCPUs, summing to 45 min.", "r²SCAN+rVV10 single point, 7 runs: from 30 s (14 atoms, 384 k-points) to 6.6 min (56 atoms, 96 k-points) on 16 vCPUs, summing to 16 min.", "r²SCAN+rVV10 single point (14 atoms, 48 k-points): 15 s on 4 vCPUs (Intel Xeon).", "Together these used 17 vCPU-hours.", "Its runs, timed or not, include those on the perfect crystal, but not any shared ones behind its element's energy."]}}